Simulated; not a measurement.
{"formula": "Cu2AsO4", "space_group": "I4_1/amd", "property": "relaxed structure and formation energy", "method": {"name": "r²SCAN+U (U = 3 eV on Cu)", "program": "dft", "known_error": "On oxides, oxysalts and halides of mono- and divalent Cu in our tests, each left out of the fit of its elements' energies, it missed measured formation enthalpies by 0.02 eV per atom on average. Its competing phases and elements may have used any of our builds. Put on one zero, their energies agreed within 0.13 meV per atom in nine of ten, but about one magnetic run in fifty ended in another state."}, "notes": ["The hull is built from a list of measured and predicted phases of these elements, in the same method. Most of those were relaxed by a learned potential and then loosely by DFT, which in a few left the potential's cell as it was.", "The energies of the metals with a U, and of O₂, F₂ and Cl₂, each have a shift that is fitted to measured formation enthalpies.", "The states at the Fermi level are averaged over about 0.1 eV.", "The formation energy is relative to Cu's fitted energy, black As (not its usual form) and O₂'s fitted energy.", "r²SCAN+U can choose the wrong magnetic order, or give one to a crystal that really has none."], "caution": "Some of these results are doubtful; see the notes after them.", "structure": {"origin_choice": 2, "cell": {"a": 5.662, "c": 9.699}, "sites": [["Cu", "8c", 0, 0, 0], ["As", "4b", 0, 0.25, 0.375], ["O", "16h", 0, -0.0023, 0.7257]], "relaxed_in": "r²SCAN+U (U = 3 eV on Cu)", "before_relaxation": {"source": "a calculated one from the Open Quantum Materials Database", "space_group": "I4_1/amd", "origin_choice": 2, "cell": {"a": 5.784, "c": 8.838}, "sites": [["Cu", "8c", 0, 0, 0], ["As", "4b", 0, 0.25, 0.375], ["O", "16h", 0, 0.0028, 0.7334]]}}, "values": {"formation_energy_eV_per_atom": -1.036, "energy_above_hull_meV_per_atom": 59, "band_gap_eV": 0.0, "states_at_fermi_level_per_eV_per_atom": 0.4, "unenhanced_sommerfeld_coefficient_mJ_per_K2_per_mol_of_atoms": 0.94, "density_g_per_cm3": 5.68, "volume_Å3_per_atom": 11.1, "magnetic_order": "ferromagnetic", "kind_of_order_is_decided_in_this_method": false, "net_moment_μB_per_formula_unit": 1.0, "dimensions_of_bonding": 3, "is_polar": false, "nearest_neighbours_Å": {"As–O": 1.71, "Cu–O": 2.02}, "neighbours": {"Cu": "6 O (4 at 2.02 and 2 at 2.66 Å)", "As": "4 O at 1.71 Å [AsO₄ tetrahedron]", "O": "1 As at 1.71 Å and 3 Cu (2 at 2.02 and 1 at 2.66 Å)"}, "shortest_distances_of_other_pairs_Å": {"Cu–Cu": 2.83}, "lowest_mixture_of_other_formulas": [{"formula": "Cu3(AsO4)2", "space_group": "P2_1/c", "share_of_atoms": 0.774, "formation_energy_eV_per_atom": -1.177, "structure_is_from": "the Materials Project"}, {"formula": "Cu2O", "space_group": "Pn-3m", "share_of_atoms": 0.143, "formation_energy_eV_per_atom": -0.575, "structure_is_from": "the Materials Project"}, {"formula": "CuAs2O4", "space_group": "P4_2/mbc", "share_of_atoms": 0.083, "formation_energy_eV_per_atom": -1.22, "structure_is_from": "the Materials Project"}], "energy_above_that_mixture_meV_per_atom": 59}, "notes_on_the_results": {"notes": ["DFT reaches this structure both by itself and after a learned potential has taken the relaxation's first steps. No distortion of lower symmetry was looked for, except any that an order of spins or orbitals brings, so the crystal may be unstable against one.", "Through its 6 O, Cu shares edges with 6 Cu, and corners with 6 As. Through its 4 O, As shares corners with 12 Cu.", "Another structure of this formula, one built by analogy with a form of Cu₂PO₄, in space group P-1, lies 31 meV per atom below the crystal. That structure has a formation energy of −1.068 eV per atom and 12.6 Å³ per atom, and is listed with 28 atoms in its primitive cell. On its own mesh of k-points, that structure's gap is 0.7 eV in r²SCAN+U (a full calculation may find another magnetic order, and a gap that differs by about 1 eV).", "The magnetic order is undecided, since the lowest states are too close to rank with confidence.", "Occupations of the d shells' natural orbitals, out of 1 for each spin, with U = 3 eV on Cu: Cu, majority 1.00 × 3, 0.99, 0.98 and minority 1.00 × 3, 0.98, 0.63.", "The electrons with a U may settle in several states, and this is the lowest that a search found in this cell.", "The crystal comes out as a metal with its U, which suits insulators: a U favours moments, and an order of charges or orbitals that would open a gap can be missed."]}, "run_times": {"relaxation_and_ground_state": ["The learned potential PET-MAD, first guess at the structure, which DFT may not use (14 atoms): 23 s on 4 vCPUs (Intel Xeon).", "r²SCAN+U single point, 12 runs (14 atoms): from 10 s (32 k-points, spin-polarised, light settings) to 32 s (200 k-points, spin-polarised, light settings) on 4 vCPUs (Intel Xeon), summing to 4.0 min.", "r²SCAN+U single point, 13 runs (spin-polarised): from 7 s (14 atoms, 200 k-points, light settings) to 26 s (28 atoms, 108 k-points, light settings) on 16 vCPUs, summing to 3.1 min.", "r²SCAN+U search for the lowest filling of the orbitals, 3 runs (14 atoms, 16 k-points, spin-polarised, light settings): 11 to 51 s each on 4 vCPUs (Intel Xeon), summing to 1.8 min.", "r²SCAN+U relaxation, 6 runs (14 atoms, spin-polarised): from 6 s (5×5×5 k-mesh, 2 steps) to 92 s (245 k-points, 8 steps) on 16 vCPUs, summing to 2.9 min.", "r²SCAN+U single point with band energies, 2 runs (14 atoms, 600 k-points, spin-polarised): 18 s (bands at 153 k-points) and 19 s (bands at 8 k-points) on 16 vCPUs.", "Together these used 2.2 vCPU-hours."]}}